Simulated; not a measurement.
{"formula": "Sr3Ti2O7", "space_group": "I4/mmm", "property": "surface energy and band edges", "of": {"face": "(0 0 1)", "termination": "O, with Sr at 0.19 Å beneath it as cut"}, "method": {"name": "r²SCAN on a slab, with HSE06 for the band edges that are marked so", "program": "dft", "known_error": "In our tests on ten faces, ionisation energies were on average 0.4 eV off in HSE06 and 0.8 in r²SCAN, and up to 1.1 and 1.7 too low (MgO), and seven faces' affinities 0.3 and 0.4 eV off on average, and up to 0.9 and 1.2; the surface energy is untested."}, "notes": ["The cut breaks 13.1 Sr–O (2.49 Å) bonds per nm², for the two new faces together.", "The slab is bare and stoichiometric. A learned potential (PET-OMat) chose its cut and starting positions, from which r²SCAN relaxed it, with its middle held. A reconstruction may have been missed.", "The remaining notes are on the crystal's structure and ground state.", "The gap in r²SCAN is typically 20 to 30% too narrow, by our tests."], "structure": {"cell": {"a": 3.903, "c": 20.343}, "sites": [["Sr", "2a", 0, 0, 0], ["Sr", "4e", 0, 0, 0.1843], ["Ti", "4e", 0, 0, 0.4024], ["O", "2b", 0, 0, 0.5], ["O", "4e", 0, 0, 0.3065], ["O", "8g", 0, 0.5, 0.0961]], "relaxed_in": "r²SCAN", "starting_structure": "a measured one from the Crystallography Open Database", "slab": {"atoms": 36, "thickness_A": 30.5, "surface_cell": {"a": 3.9, "b": 3.9, "gamma": 90.0}}}, "values": {"surface_energy_J_per_m2": 0.73, "ionisation_energy_eV": 3.96, "electron_affinity_eV": 1.61, "ionisation_energy_hse06_eV": 4.64, "electron_affinity_hse06_eV": 1.2, "gap_at_face_eV": 2.35, "tensile_surface_stress_averaged_over_directions_N_per_m": 1.2, "outer_atoms_move_out_from_slab_middle_A": {"O": -0.01}}, "ground_state": {"method": "r²SCAN", "program": "dft", "energy_above_hull_meV_per_atom": 0, "magnetic_order": "none"}, "run_times": {"this_property": ["The learned potential PET-OMat, first guess at the structure, which DFT may not use (12 atoms): 12 s on 4 vCPUs (Intel Xeon).", "The learned potential PET-OMat, screening and relaxations of candidate slabs, 3 runs (at most 128 atoms): from 49 s (1 face) to 6.4 min (14 faces) on 16 vCPUs, summing to 9.1 min.", "r²SCAN relaxation in a fixed cell, 8 runs (cell with vacuum): from 10 s (24 atoms, 25 k-points, 4 steps) to 29 min (120 atoms, 6 k-points, 11 steps) on 16 vCPUs, summing to 78 min.", "r²SCAN single point, 8 runs: from 8 s (12 atoms, 108 k-points) to 1.9 min (48 atoms, 8 k-points, cell with vacuum) on 4 vCPUs, summing to 5.4 min.", "r²SCAN single point, 7 runs (cell with vacuum): from 27 s (72 atoms, 6 k-points) to 3.0 min (120 atoms, 6 k-points) on 16 vCPUs (AMD EPYC), summing to 11 min.", "r²SCAN single point with band energies, 4 runs (cell with vacuum): from 27 s (36 atoms, 36 k-points, bands at 23 k-points) to 12 min (120 atoms, 6 k-points, bands at 17 k-points) on 16 vCPUs, summing to 24 min.", "r²SCAN single point with band energies, 2 runs (12 atoms, bands at 1 k-point): 5 s (49 k-points) and 6 s (64 k-points) on 4 vCPUs (AMD EPYC).", "HSE06 single point with band energies (12 atoms, 64 k-points, bands at 3 k-points): 5.5 min on 16 vCPUs (AMD EPYC).", "HSE06 single point, 2 runs (cell with vacuum): 80 s (24 atoms, 16 k-points) and 29 min (48 atoms, 9 k-points) on 16 vCPUs (AMD EPYC).", "HSE06 single point, 2 runs (72 atoms, 4 k-points, cell with vacuum): 12 to 13 min each on 32 vCPUs (AMD EPYC).", "Together these used 56 vCPU-hours.", "These runs were for 4 cuts of its faces together."]}}